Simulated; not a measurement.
{"step": "Pt(CH3)2(CO)2* + H* → Pt(CH3)(CO)2* + CH4*", "face": "Pt(111)", "about": "Part of a network of reactions for the thermal atomic layer deposition of Pt on itself. The slab was cut from the crystal at rev-vdW-DF2's lattice (a = 3.954 Å), and is 6.8 Å thick, with its lowest 50% of atoms held. In rev-vdW-DF2's tests of this slab with Cl, CO and an adatom, a finer k-mesh than the energies' moved an energy of adsorption by up to 0.02 eV (1.5%), a wider cell (where the site was the same) by 0.03 eV (1.7%), and more held layers by 0.04 eV (2.7%), where the percentages are of those energies' mean size.", "method": "Plane-wave PAW DFT in our DFT code. rev-vdW-DF2 made the structures and vibrations, from starts that learned potentials proposed, and r²SCAN+rVV10, optB88-vdW and RPBE are single points on those structures. optB88-vdW is close kin to rev-vdW-DF2, so their agreement shows little, and RPBE has no dispersion, so it binds large fragments too weakly. A star marks what is adsorbed. Each fragment is alone in its cell on a clean face, where a film that grows is crowded and rough. Energies are electronic, with no zero-point energy unless they say so. The slab is Pt76, with its lowest 38 atoms held, in a cell of 1.29 nm² by 25 Å, with a dipole correction. Its k-mesh is 2×2 shifted for structures and 3×3 shifted for energies, which are extrapolated from a Gaussian smearing of 0.2 eV. Each energy had a search for lower electronic states. rev-vdW-DF2's also tested for a magnet, and the other methods have spin only where it found one. Wavenumbers are with the slab held still, so by the reduced mass the stretch of a bond to one of its atoms is too low, by up to about half where that atom is much the lighter. Reactants and products are each at their lowest found, and apart, from runs that aren't among those timed here. For a metal complex that any cycle doses, a whole silane, H2, O2, O3 and N2O, that is only among the forms in which it lands from the gas. Atoms count as bonded within 1.22 times the sum of their covalent radii plus 0.1 Å, and hollows of different stacking aren't told apart.", "search": "The learned potential PET-MAD began 18 scans and 40 guesses with the bonds half made, and refined the lowest, which it also tried at 24 other places. Another learned potential climbed from 32 copies of the lowest tops. DFT tried 3 of the lowest paths, and a lower one may exist. Moves between sites and conformers are taken to be faster than the step. One calculator jumped between all these structures, which is the likely cause of any warning on its trajectory's energy.", "known_errors": ["Against 15 barriers of small molecules on Ru, Rh, Ir and NiAl, derived from measurements (three are those of functionals that match molecular beams, one of them RPBE), the mean absolute error was 0.41 eV (46% of the mean size) in rev-vdW-DF2, 0.50 (55%) in r²SCAN+rVV10, 0.35 (39%) in optB88-vdW and 0.16 (18%) in RPBE. On average rev-vdW-DF2 put the 7 from the gas 0.56 eV (77%) too low, the 5 splittings on the surface 0.29 eV (31%) too low and the 3 recombinations 0.28 eV (22%) too high. In rev-vdW-DF2, 29 differences between them of over 0.2 eV (0.87 on average) were 58% off, and 86% had the right sign. So rev-vdW-DF2 missed our pass mark (0.2 eV and 25%, with differences under 50% off and 85% right in sign). RPBE met it. Trends between faces are barely tested. No measured case had a halogen, a precursor or a large ligand, or was on Mo or a silicide.", "In all 26 whole reactions that were checked against tabulated enthalpies (of metal halides, carbonyls and RuO₄), all four methods put the way from the gaseous precursor to the film too far uphill, by a mean 1.6 to 1.9 eV a molecule (47% to 57% of the mean size). Their spread doesn't show this error, and how it's shared among the steps is unknown.", "A random 162 steps were searched again on PET-MAD alone, about three times as hard and from another seed. In rev-vdW-DF2 its top was over 0.1 eV lower (about 14% of a typical barrier) in 24, and that much higher in 11. Only 10 of the lower ones were converged saddles that lead to the products, and those were at most 0.5 eV lower.", "As a test of the program alone, VASP made r²SCAN+rVV10 single points on the same structures for 1099 steps of smaller fragments without spin. Its barriers differed from our DFT code's by a mean 0.004 eV (0.6% of their mean size), and by at most 0.03."], "outcome": "The top is a saddle that was converged on DFT's forces, with a negative curvature along its mode. DFT relaxations from its two sides gave the structures before and after it. Those could stop at 0.05 eV/Å, so either may be a shelf and no true minimum.", "top_above_the_reactants_eV": {"rev-vdW-DF2": 0.83, "r²SCAN+rVV10": 0.89, "optB88-vdW": 0.85, "RPBE": 0.86, "range": "0.06 eV, 7% of their mean size (0.06 eV without RPBE)"}, "reaction_energy_eV": {"rev-vdW-DF2": -0.14, "r²SCAN+rVV10": -0.14, "optB88-vdW": -0.16, "RPBE": -0.38, "range": "0.24 eV, 117% of their mean size (0.02 eV without RPBE)", "signs": "agree"}, "rates": {"about": "By transition-state theory, at kT/h over the highest in free energy of the top and the two sides, with no tunnelling, diffusion or count of equivalent paths. Where two fragments meet, a constant is per site, and is to be multiplied by both coverages. The adsorbate's atoms vibrate harmonically on a rigid slab, with imaginary modes and those under 50 cm⁻¹ raised to that, which understates the entropy of what is loosely bound.", "°C": [200, 300, 400], "forward": {"rev-vdW-DF2_zero_point_change_to_the_top_eV": -0.02, "rev-vdW-DF2_prefactor_over_the_top_at_300_°C_per_s": "2.2e+13", "log10_rate_constant_per_s": {"rev-vdW-DF2": [4.7, 6.3, 7.4], "r²SCAN+rVV10": [4.0, 5.7, 6.9], "optB88-vdW": [4.4, 6.0, 7.2], "RPBE": [4.4, 6.0, 7.2], "range": [0.7, 0.6, 0.5], "range_without_RPBE": [0.7, 0.6, 0.5]}}, "backward": {"rev-vdW-DF2_zero_point_change_to_the_top_eV": -0.08, "rev-vdW-DF2_prefactor_over_the_top_at_300_°C_per_s": "1.9e+11", "log10_rate_constant_per_s": {"rev-vdW-DF2": [1.8, 3.4, 4.6], "r²SCAN+rVV10": [1.1, 2.9, 4.1], "optB88-vdW": [1.3, 3.0, 4.2], "RPBE": [-1.0, 1.1, 2.6], "range": [2.8, 2.3, 2.0], "range_without_RPBE": [0.7, 0.5, 0.5]}}}, "in_rev-vdW-DF2": {"apart": {"Pt(CH3)2(CO)2*": "Pt to 4 Pt; C to 1 Pt (×2)", "H*": "H to 3 Pt", "Pt(CH3)(CO)2*": "Pt to 3 Pt; C to 1 Pt; C to 3 Pt", "CH4*": "no bond to the slab"}, "along_the_path": {"before": {"eV_against_the_top_on_the_structures_mesh": -0.66, "parting_Pt1–C6_Å": 2.12, "forming_C6–H14_Å": 2.56, "bonded": "Pt to 3 Pt; C to 1 Pt (×2); H to 1 Pt"}, "top": {"eV_against_the_top_on_the_structures_mesh": 0.0, "parting_Pt1–C6_Å": 2.3, "forming_C6–H14_Å": 1.54, "bonded": "Pt to 4 Pt; C to 1 Pt (×2)"}, "after": {"eV_against_the_top_on_the_structures_mesh": -1.01, "parting_Pt1–C6_Å": 3.8, "forming_C6–H14_Å": 1.1, "bonded": "Pt to 4 Pt; C to 1 Pt (×2)"}}, "at_the_top": {"bonds_to_the_slab_Å": {"Pt1–Pt(s)": [2.59, 2.66, 3.01, 3.04], "C10–Pt(s)": [1.98], "C12–Pt(s)": [1.98]}, "own_bonds_Å": {"Pt1–C2": 2.12, "Pt1–C6": 2.3, "Pt1–C10": 2.15, "C10–O11": 1.17, "Pt1–C12": 2.15, "C12–O13": 1.17, "Pt1–H14": 1.74}, "bader_charge_e": 0.12, "bader_charges_e": {"Pt1": 0.35, "C2": -0.12, "C6": -0.17, "C10": 0.92, "O11": -1.06, "C12": 0.93, "O13": -1.06}, "work_function_eV": {"clean": 5.95, "with_it": 5.6}, "d_band_centre_of_the_bonded_atoms_when_clean_eV": -2.18, "largest_move_of_a_slab_atom_Å": 0.24, "wavenumbers_cm-1": "1149i 30 49 50 52 62 84 106 127 130 169 180 217 227 294 324 409 427 450 461 463 501 562 771 793 828 918 1158 1188 1393 1400 1408 1412 1536 1835 1859 2956 2968 3051 3063 3074 3095", "structure_Å": "Pt1 0.00 0.00 2.07; C2 1.08 0.88 3.67; H3 1.53 1.81 3.31; H4 1.86 0.18 4.01; H5 0.37 1.10 4.48; C6 -1.44 -1.09 3.51; H7 -2.37 -0.53 3.62; H8 -0.77 -0.95 4.36; H9 -1.62 -2.16 3.36; C10 1.30 -1.70 2.19; O11 1.73 -2.24 3.14; C12 -1.25 1.74 2.18; O13 -1.66 2.30 3.13; H14 -1.38 -1.05 1.97; Pt(s) -1.31 -1.01 -0.02; Pt(s) -1.45 1.88 0.22; Pt(s) 1.40 -1.97 0.23; Pt(s) 1.23 0.89 -0.02"}}, "doubts": ["Some of these results are doubtful; see the notes after them."], "notes_on_the_results": {"doubts": ["Pt(CH3)(CO)2* has a ligand that touches its Pt only by another atom than the usual C, which is 2.75 Å away."]}, "run_times": ["a search for a fragment's poses with the learned potential PET-MAD (89 atoms): 1,714 s on 16 vCPUs (AMD EPYC).", "a search for a step's saddles with the learned potential PET-MAD (90 atoms): 1,290 s on 16 vCPUs (Intel Xeon).", "rev-vdW-DF2 search for a saddle and its ends in our DFT code, with the learned potential PET-MAD choosing the steps (90 atoms): 2,464 s on 16 vCPUs (Intel Xeon).", "rev-vdW-DF2 relaxation of a slab in our DFT code (76 atoms): 85 s on 16 vCPUs (Intel Xeon).", "rev-vdW-DF2 single point on a slab in our DFT code, with a search for lower electronic states, 3 runs (76 to 90 atoms): 26 to 617 s each on 16 vCPUs (AMD EPYC, Intel Xeon).", "r²SCAN+rVV10 single point on a slab in our DFT code, with a search for lower electronic states, 2 runs (76 to 90 atoms): 201 to 257 s each on 16 vCPUs (AMD EPYC).", "optB88-vdW single point on a slab in our DFT code, with a search for lower electronic states, 2 runs (76 to 90 atoms): 106 to 126 s each on 16 vCPUs (AMD EPYC).", "RPBE single point on a slab in our DFT code, with a search for lower electronic states, 2 runs (76 to 90 atoms): 88 to 144 s each on 16 vCPUs (Intel Xeon).", "searches for saddles and their ends with a learned potential, and not DFT (90 atoms): 30 s on one shared H100.", "rev-vdW-DF2 force constants of an adsorbate by finite differences in our DFT code, 3 runs (90 atoms): 727 to 1,084 s each on 16 vCPUs (AMD EPYC, Intel Xeon)."]}